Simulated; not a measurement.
{"formula": "Mg4PdAu5", "space_group": "P4/mmm", "property": "Mössbauer parameters", "of": {"nucleus": "197Au"}, "method": {"name": "r²SCAN", "program": "dft", "known_error": "Those of linear gold(I) were 11 to 38% too small, and those of square-planar gold(III) up to 1.9 mm/s off, most of all where the measured one is near zero."}, "notes": ["Spin–orbit coupling is left out, which can move the gradients at and beside Au. In our tests it moved some heavy elements' by next to nothing, and Bi's in Bi₂Se₃ by over half.", "The line was fitted to shifts from −1.47 to +2.45 mm/s, so one outside that range may be further off."], "values": {"sites": {"Au1": {"isomer_shift_mm_per_s": null, "quadrupole_splitting_mm_per_s": -0.54, "Vzz_1e21_V_per_m2": -5.13, "asymmetry": 0, "Vzz_axis": "along c (towards a neighbouring Au)"}, "Au2": {"isomer_shift_mm_per_s": null, "quadrupole_splitting_mm_per_s": -0.49, "Vzz_1e21_V_per_m2": -4.6, "asymmetry": 0, "Vzz_axis": "along c (towards a neighbouring Au)"}, "Au3": {"isomer_shift_mm_per_s": null, "quadrupole_splitting_mm_per_s": -0.89, "Vzz_1e21_V_per_m2": -8.38, "asymmetry": 0, "Vzz_axis": "along c (towards a neighbouring Au)"}}}, "structure": {"cell": {"a": 3.344, "c": 15.4}, "sites": [["Mg", "2g", 0, 0, 0.1906], ["Mg", "2g", 0, 0, 0.3976], ["Pd", "1a", 0, 0, 0], ["Au", "1d", 0.5, 0.5, 0.5], ["Au", "2h", 0.5, 0.5, 0.0982], ["Au", "2h", 0.5, 0.5, 0.2956]], "relaxed_in": "r²SCAN", "starting_structure": "a calculated one from the Alexandria database"}, "ground_state": {"method": "r²SCAN", "program": "dft", "energy_above_hull_meV_per_atom": 54, "magnetic_order": "none"}, "notes_on_the_results": {"notes": ["The parameters are for atoms at rest. Velocities are for the γ ray of 77.3 keV. The splitting has the sign of eQVzz, for the ground level's tabulated quadrupole moment Q of +547 mb (Stone, IAEA, INDC(NDS)-0833, 2021). A site's number counts its element's sites in the structure's order.", "At Au1 the isomer shift comes out as +4.22 mm/s.", "At Au2 the isomer shift comes out as +2.54 mm/s.", "At Au3 the isomer shift comes out as +4.25 mm/s.", "By Löwdin's projections in the DFT code, Au1's d orbitals hold 9.83 electrons, and dxy + dx²−y² − (dxz + dyz)/2 − dz² is +0.01, with z along the axis of Vzz; Au2's d orbitals hold 9.81 electrons, and dxy + dx²−y² − (dxz + dyz)/2 − dz² is +0.01, with z along the axis of Vzz; Au3's d orbitals hold 9.83 electrons, and dxy + dx²−y² − (dxz + dyz)/2 − dz² is +0.01, with z along the axis of Vzz. These counts move charge from anions to cations, so they compare only between sites with like neighbours, and to about 0.03 electron. A positive imbalance makes Vzz more positive, but uneven p orbitals, which aren't counted, often outweigh it.", "The isomer shift is against a source in Pt, from the density at the nucleus by a straight line that is fitted to the measured shifts of 12 sites. It misses those by nearly a fifth of their range, so the shift isn't given as a value.", "The remaining notes are on the crystal's structure and ground state.", "Another structure of this formula, one from Alexandria in space group C2/m, lies 23 meV per atom below the crystal."]}, "run_times": {"this_property": ["r²SCAN single point with electric field gradients (10 atoms, 2,312 k-points): 1.8 min on 4 vCPUs (Intel Xeon).", "r²SCAN single point with electric field gradients on a coarser k-mesh as a check (10 atoms, 1,176 k-points): 47 s on 4 vCPUs (Intel Xeon).", "r²SCAN single point (10 atoms, 512 k-points): 15 s on 4 vCPUs (AMD EPYC).", "Together these used 11 vCPU-minutes."]}}